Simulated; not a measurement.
{"formula": "C15H18O5", "space_group": "P2_1", "property": "orbital make-up of the electronic states", "method": {"name": "r²SCAN+rVV10, with Löwdin's projections of the states", "program": "our DFT code", "known_error": "In our tests on 61 crystals, our DFT code and VASP agreed within 0.05 eV on a centre and 1 point on a share nine times in ten, but another choice of orbitals often changes a share by 10 to 60% of itself, and typically moves a centre by 0.1 eV, or by 0.3 for an early metal's d and 0.7 for a metal's p."}, "notes": ["Our DFT code projects the states on free atoms' orbitals, made orthogonal by Löwdin's method, and our own script averages over energy, so counts and shares are approximate.", "A shell's centre is the mean energy of the middle 80% of its filled states, over all its element's atoms, and its marks are the means around their 10% and 90% points. Its count includes its share of the bonds, so a formally empty shell has one too.", "What a shell has below the lowest energy that is counted, as in the 2s bands of N, O and F, is left out, so its count can be short.", "Energies are from the valence-band top, and states are counted down to −12 eV. A shell may have gaps between its marks, so its centre is a mean and needn't be a level. Weight in a distant band can pull a mark far out, and the centre too.", "The shares of the highest filled and the lowest empty state are means over any states that are degenerate with them. Those within 0.3 eV can differ, since a flatter band nearby can outweigh that state.", "The rest of the states lies in shells that aren't named, such as most elements' outer s, or in no orbital, as between the atoms.", "The remaining notes are on the crystal's structure and ground state.", "In a crystal of molecules, the gap in r²SCAN+rVV10 was typically 35 to 45% narrower than by G₀W₀ in our tests."], "structure": {"cell": {"a": 5.61, "b": 10.47, "c": 11.104, "beta": 89.84}, "sites": [["C", "2a", 0.0477, 0, 0.2024], ["C", "2a", 0.0564, 0.2488, 0.3642], ["C", "2a", 0.0473, 0.9621, 0.6962], ["C", "2a", 0.0801, 0.8549, 0.218], ["C", "2a", 0.0976, 0.3808, 0.3686], ["C", "2a", 0.1265, 0.6961, 0.7065], ["C", "2a", 0.15, 0.5542, 0.7156], ["C", "2a", 0.1853, 0.8266, 0.3411], ["C", "2a", 0.2452, 0.8028, 0.1211], ["C", "2a", 0.2346, 0.9143, 0.766], ["C", "2a", 0.2694, 0.7812, 0.7693], ["C", "2a", 0.3695, 0.2056, 0.5038], ["C", "2a", 0.3894, 0.9928, 0.8351], ["C", "2a", 0.4014, 0.3052, 0.0955], ["C", "2a", 0.4337, 0.4407, 0.098], ["H", "2a", 0.0193, 0.0646, 0.695], ["H", "2a", 0.0872, 0.1025, 0.0576], ["H", "2a", 0.0735, 0.8605, 0.4147], ["H", "2a", 0.1376, 0.5125, 0.6257], ["H", "2a", 0.1706, 0.8203, 0.0322], ["H", "2a", 0.1882, 0.2895, 0.8742], ["H", "2a", 0.2182, 0.0449, 0.2256], ["H", "2a", 0.2416, 0.4189, 0.4224], ["H", "2a", 0.2104, 0.7238, 0.3517], ["H", "2a", 0.2678, 0.7001, 0.1338], ["H", "2a", 0.3211, 0.5274, 0.7543], ["H", "2a", 0.2975, 0.2628, 0.5776], ["H", "2a", 0.3592, 0.8727, 0.3488], ["H", "2a", 0.3134, 0.4956, 0.042], ["H", "2a", 0.4193, 0.8488, 0.1272], ["H", "2a", 0.3603, 0.0953, 0.8335], ["H", "2a", 0.4493, 0.1193, 0.5408], ["H", "2a", 0.5048, 0.2591, 0.4538], ["O", "2a", 0.0086, 0.529, 0.9192], ["O", "2a", 0.1464, 0.2917, 0.7891], ["O", "2a", 0.1851, 0.1618, 0.4259], ["O", "2a", 0.2531, 0.2476, 0.035], ["O", "2a", 0.4516, 0.7308, 0.8356]], "relaxed_in": "r²SCAN+rVV10", "starting_structure": "a measured one from the Crystallography Open Database"}, "values": {"filled_shells": {"C 2p": {"electrons_per_atom": 2.7, "centre_eV": -5.05, "lower_mark_eV": -9.2, "upper_mark_eV": -1.5}, "H 1s": {"electrons_per_atom": 0.6, "centre_eV": -5.26, "lower_mark_eV": -9.4, "upper_mark_eV": -2.7}, "O 2p": {"electrons_per_atom": 4.5, "centre_eV": -4.12, "lower_mark_eV": -8.5, "upper_mark_eV": -0.9}}, "shares_within_0.3_eV_of_the_valence_band_top_percent": {"C 2p": 66, "O 2p": 30, "H 1s": 3, "the rest": 1}, "shares_within_0.3_eV_of_the_conduction_band_bottom_percent": {"C 2p": 79, "O 2p": 17, "H 1s": 1, "the rest": 3}, "shares_of_the_highest_filled_state_percent": {"C 2p": 69, "O 2p": 27, "H 1s": 3, "the rest": 1}, "shares_of_the_lowest_empty_state_percent": {"C 2p": 78, "O 2p": 18, "H 1s": 1, "the rest": 3}}, "ground_state": {"method": "r²SCAN+rVV10", "program": "our DFT code", "energy_above_hull_meV_per_atom": 180, "magnetic_order": "none"}, "notes_on_the_results": {"notes": ["The remaining notes are on the crystal's structure and ground state.", "Its volume ends 7% smaller than in the measured structure from which it began. The calculation leaves out thermal and zero-point expansion."]}, "run_times": {"this_property": ["Our DFT code, r²SCAN+rVV10 single point with density of states (76 atoms, 45 k-points, 300-point k-mesh for the density of states): 3.9 min on 16 vCPUs (AMD EPYC)."]}}